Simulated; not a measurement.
{"formula": "Mg2FeH6", "space_group": "Fm-3m", "property": "effective masses", "method": {"name": "r²SCAN without spin–orbit coupling or phonons, as the bare bands' conductivity masses, averaged over each edge's carriers at 300 K", "program": "The DFT code and BoltzTraP2 26.3.1"}, "notes": ["The distance to the next band is the least at one k-point, among the states within 0.1 eV of the edge.", "The remaining notes are on the crystal's structure and ground state.", "The gap in r²SCAN is typically 20 to 30% too narrow, by our tests."], "caution": "Some of these results are doubtful; see the notes after them.", "structure": {"cell": {"a": 6.359}, "sites": [["Mg", "8c", 0.25, 0.25, 0.25], ["Fe", "4a", 0, 0, 0], ["H", "24e", 0.243, 0, 0]], "relaxed_in": "r²SCAN", "starting_structure": "a measured one, of the deuterated compound, from the Crystallography Open Database"}, "values": {"electron_mass_mₑ": 0.91, "electron_density_of_states_mass_mₑ": 2.2, "effective_density_of_conduction_states_at_300_K_per_cm3": 8.2e+19, "conduction_bottom_at": "X", "distance_to_the_next_conduction_band_eV": 1.87, "hole_mass_mₑ": 6.8, "hole_density_of_states_mass_mₑ": 33, "effective_density_of_valence_states_at_300_K_per_cm3": 4.7e+21, "valence_top_at": "W", "distance_to_the_next_valence_band_eV": 0.0}, "ground_state": {"method": "r²SCAN", "program": "dft", "energy_above_hull_meV_per_atom": 0, "magnetic_order": "none"}, "notes_on_the_results": {"notes": ["The valence band comes within 0.02 eV of its top at X too.", "The gap of these bands, 2.48 eV, is well under HSE06's with spin–orbit coupling, 4.22, but HSE06 can overstate the gaps of such compounds, so either may be the nearer."], "on_the_method": {"known_error": "We have no test on bands as narrow as its holes', whose masses depend strongly on the functional, and whose real carriers often hop as small polarons."}}, "run_times": {"this_property": ["r²SCAN single point with band energies, 6 runs (9 atoms, 5×5×5 k-mesh): from 3 s (bands at 35 k-points) to 9 s (bands at 320 k-points) on 4 vCPUs (AMD EPYC), summing to 34 s.", "BoltzTraP2, band interpolation and Boltzmann transport (9 atoms, 4 bands, 425 irreducible k-points): 9 s on 4 vCPUs (AMD EPYC).", "Together these used 2.9 vCPU-minutes."]}}